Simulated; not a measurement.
{"formula": "TlBa2CuHgO5", "space_group": "I4mm", "property": "orbital make-up of the electronic states", "method": {"name": "r²SCAN+U (U = 3 eV on Cu), with Löwdin's projections of the states", "program": "our DFT code", "known_error": "In our tests on eleven compounds of Cr to Ni, VASP's U, which acts on other orbitals than our DFT code's, gave the d states 1 to 9 points more of the valence edge, in one made the lowest empty state another band's, and moved the d states' centre up by up to 0.4 eV and the anion's p down by up to 0.6 in the five where those were compared, while another choice of orbitals often changes a share by 10 to 60% of itself."}, "notes": ["Our DFT code projects the states on free atoms' orbitals, made orthogonal by Löwdin's method, and our own script averages over energy, so counts and shares are approximate.", "A shell's centre is the mean energy of the middle 80% of its filled states, over all its element's atoms, and its marks are the means around their 10% and 90% points. Its count includes its share of the bonds, so a formally empty shell has one too.", "What a shell has below the lowest energy that is counted, as in the 2s bands of N, O and F, is left out, so its count can be short.", "The U lowers the filled states of the shell that it acts on and raises the empty ones, so these figures depend on its size.", "Densities of states are of both spins, and are converged to about 5%, except beside narrow peaks and in dips. Those at the Fermi level are averaged over about 0.1 eV, so beside a steep edge they take in its tail.", "The rest of the states lies in shells that aren't named, such as most elements' outer s, or in no orbital, as between the atoms. Most metals' empty p shells aren't projected on, so their neighbours' counts and shares take in part of that weight.", "The empty d shell of Ba is projected on for the shares, and not for the counts.", "The d shell of Ba is wide enough to take in part of the neighbours' states, so its weight at the Fermi level can be too high.", "These states are calculated without spin–orbit coupling, which would split Ba 5p, Hg 5d and Tl 6p.", "The remaining notes are on the crystal's structure and ground state.", "r²SCAN+U can choose the wrong magnetic order, or give one to a crystal that really has none."], "caution": "The crystal's structure or ground state is in some doubt; see the notes after the results.", "values": {"filled_shells": {"Tl 6s": {"electrons_per_atom": 1.5, "centre_eV": -4.33, "lower_mark_eV": -6.4, "upper_mark_eV": -0.5}, "Tl 6p": {"electrons_per_atom": 1.0, "centre_eV": -3.0, "lower_mark_eV": -6.9, "upper_mark_eV": -0.5}, "Ba 5p": {"electrons_per_atom": 5.9, "centre_eV": -11.02, "lower_mark_eV": -11.5, "upper_mark_eV": -9.7}, "Cu 3d": {"electrons_per_atom": 9.2, "centre_eV": -4.0, "lower_mark_eV": -5.4, "upper_mark_eV": -1.6}, "Hg 5d": {"electrons_per_atom": 9.6, "centre_eV": -7.3, "lower_mark_eV": -7.7, "upper_mark_eV": -5.9}, "O 2p": {"electrons_per_atom": 5.2, "centre_eV": -2.35, "lower_mark_eV": -5.6, "upper_mark_eV": -0.9}}, "states_at_the_fermi_level_per_eV_per_atom": 0.16, "mean_states_per_eV_per_atom_in_ranges_from_the_fermi_level": {"−1.5 to 0 eV": 0.66, "−0.3 to 0 eV": 0.22, "0 to 0.3 eV": 0.2, "0 to 1.5 eV": 0.11}, "shares_at_the_fermi_level_percent": {"O 2p": 55, "Tl 6s": 14, "Cu 3d": 13, "Tl 6p": 10, "Ba 5d": 1, "Hg 5d": 1, "the rest": 5}, "states_at_the_fermi_level_per_eV_per_atom_of_its_element": {"Tl 6s": 0.23, "Tl 6p": 0.16, "Ba 5d": 0.009, "Cu 3d": 0.22, "Hg 5d": 0.019, "O 2p": 0.18}}, "structure": {"cell": {"a": 3.865, "c": 23.564}, "sites": [["Tl", "2a", 0, 0, 0], ["Ba", "2a", 0, 0, 0.2171], ["Ba", "2a", 0, 0, 0.3834], ["Cu", "2a", 0, 0, 0.803], ["Hg", "2a", 0, 0, 0.5938], ["O", "2a", 0, 0, 0.5085], ["O", "2a", 0, 0, 0.6775], ["O", "2a", 0, 0, 0.9083], ["O", "4b", 0, 0.5, 0.297]], "relaxed_in": "r²SCAN+U (U = 3 eV on Cu)", "starting_structure": "a calculated one from the Materials Project"}, "ground_state": {"method": "r²SCAN+U", "program": "our DFT code", "energy_above_hull_meV_per_atom": 78, "magnetic_order": "antiferromagnetic", "kind_of_order_is_decided_in_this_method": false}, "notes_on_the_results": {"notes": ["Energies are from the Fermi level, and states are counted down to −12 eV, or −17 for Tl 6s, Ba 5p and Hg 5d. A shell may have gaps between its marks, so its centre is a mean and needn't be a level. Weight in a distant band can pull a mark far out, and the centre too.", "Within 1.5 eV of the Fermi level the density of states, per eV and atom and averaged over about 0.1 eV, is highest (1.17) at −1.35 eV. It stays above half of that from −2.48 to −0.73 eV, which reaches beyond those 1.5 eV. Within 1.5 eV of the Fermi level it is lowest (0.047) at the upper end of that range.", "The remaining notes are on the crystal's structure and ground state.", "The magnetic order is undecided, since the lowest states are too close to rank with confidence.", "The electrons with a U may settle in several states, and this is the lowest that a search found in this cell.", "The crystal comes out as a metal with its U, which suits insulators: a U favours moments, and an order of charges or orbitals that would open a gap can be missed."]}, "run_times": {"this_property": ["Our DFT code, r²SCAN+U single point with density of states, 2 runs (20 atoms, 243 k-points, 867-point k-mesh for the density of states, spin-polarised): 84 s to 1.8 min each on 16 vCPUs (AMD EPYC).", "Of these, the runs added for the analysis of the shells (methods run: r²SCAN+U) used 28 vCPU-minutes.", "Of these, the runs added for the analysis of the Fermi level (methods run: r²SCAN+U) used 22 vCPU-minutes.", "A calculation may also rest on runs that weren't added for it."]}}